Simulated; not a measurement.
{"formula": "Hf6CuP2", "space_group": "P-62m", "property": "plasma frequency and Fermi velocity", "method": {"name": "r²SCAN", "program": "The DFT code and BoltzTraP2 26.3.1", "known_error": "In our tests on 28 metals, its plasma frequencies missed the measured ones by 13% in the median and were mostly too high, most of all in the magnets Fe and FeSn, at 1.7 and 2.6 times the measured."}, "notes": ["BoltzTraP2 interpolated the bands from 273 irreducible k-points. The sums over the Fermi surface are at 300 K, without spin–orbit coupling. The plasma frequency is Drude's, unscreened. All electrons are taken to have one mean free path λ, which isn't calculated. Correlations that make electrons heavier are left out."], "values": {"plasma_frequency_eV": 3.33, "rms_fermi_velocity_1e5_m_per_s": 3.46, "resistivity_times_mean_free_path_1e-16_ohm_m2": 15.9, "lowest_plasma_frequency_eV": 2.36, "highest_plasma_frequency_eV": 4.7, "resistivity_times_mean_free_path_along_best_axis_1e-16_ohm_m2": 8.02, "resistivity_times_mean_free_path_along_worst_axis_1e-16_ohm_m2": 31.4}, "structure": {"cell": {"a": 7.228, "c": 3.609}, "sites": [["Hf", "3f", 0.4125, 0, 0], ["Hf", "3g", 0.7459, 0, 0.5], ["Cu", "1a", 0, 0, 0], ["P", "2d", "1/3", "2/3", 0.5]], "relaxed_in": "r²SCAN", "starting_structure": "a calculated one from the Alexandria database"}, "ground_state": {"method": "r²SCAN", "program": "dft", "energy_above_hull_meV_per_atom": 63, "magnetic_order": "none"}, "notes_on_the_results": {"notes": ["The plasma frequency is 2.36 eV in the ab plane and 4.70 along c, with a root mean square of 3.33. On their own k-mesh, these sums have 0.64 states per eV and atom at the Fermi level.", "The resistivity times λ is 31.4 × 10⁻¹⁶ Ω m² in the ab plane and 8.02 along c, with a harmonic mean of 15.9."]}, "run_times": {"this_property": ["r²SCAN single point with band energies, 2 runs (9 atoms, 396 k-points): 42 s (bands at 56 k-points) and 60 s (bands at 120 k-points) on 4 vCPUs (Intel Xeon).", "r²SCAN single point with band energies, 3 runs (9 atoms, 396 k-points): from 38 s (bands at 273 k-points) to 57 s (bands at 320 k-points) on 16 vCPUs (Intel Xeon), summing to 2.4 min.", "BoltzTraP2, band interpolation and Boltzmann transport, 3 runs (9 atoms, 5 bands): from 3 s (56 irreducible k-points) to 3 s (273 irreducible k-points) on 4 vCPUs (AMD EPYC), summing to 9 s.", "Together these used 46 vCPU-minutes."]}}